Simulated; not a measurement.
{"formula": "Nb3SeI4Cl3", "space_group": "P3m1", "property": "orbital make-up of the electronic states", "method": {"name": "r²SCAN+rVV10, with Löwdin's projections of the states", "program": "our DFT code", "known_error": "In our tests on 61 crystals, our DFT code and VASP agreed within 0.05 eV on a centre and 1 point on a share nine times in ten, but another choice of orbitals often changes a share by 10 to 60% of itself, and typically moves a centre by 0.1 eV, or by 0.3 for an early metal's d and 0.7 for a metal's p."}, "notes": ["Our DFT code projects the states on free atoms' orbitals, made orthogonal by Löwdin's method, and our own script averages over energy, so counts and shares are approximate.", "A shell's centre is the mean energy of the middle 80% of its filled states, over all its element's atoms, and its marks are the means around their 10% and 90% points. Its count includes its share of the bonds, so a formally empty shell has one too.", "Energies are from the valence-band top, and states are counted down to −17 eV. A shell may have gaps between its marks, so its centre is a mean and needn't be a level. Weight in a distant band can pull a mark far out, and the centre too.", "The shares of the highest filled and the lowest empty state are means over any states that are degenerate with them. Those within 0.3 eV can differ, since a flatter band nearby can outweigh that state.", "The rest of the states lies in shells that aren't named, such as most elements' outer s, or in no orbital, as between the atoms. Most metals' empty p shells aren't projected on, so their neighbours' counts and shares take in part of that weight.", "These states are calculated without spin–orbit coupling, which would split I 5p and Se 4p."], "caution": "The crystal's structure or ground state is in some doubt; see the notes after the results.", "values": {"filled_shells": {"Nb 4d": {"electrons_per_atom": 4.1, "centre_eV": -2.38, "lower_mark_eV": null, "upper_mark_eV": -0.1}, "Se 4p": {"electrons_per_atom": 4.2, "centre_eV": -2.77, "lower_mark_eV": -4.4, "upper_mark_eV": -1.1}, "I 5p": {"electrons_per_atom": 5.2, "centre_eV": -2.53, "lower_mark_eV": -4.4, "upper_mark_eV": -0.8}, "Cl 3p": {"electrons_per_atom": 5.2, "centre_eV": -4.71, "lower_mark_eV": -5.5, "upper_mark_eV": -2.9}}, "shares_within_0.3_eV_of_the_valence_band_top_percent": {"Nb 4d": 77, "I 5p": 13, "Se 4p": 5, "Cl 3p": 2, "the rest": 3}, "shares_within_0.3_eV_of_the_conduction_band_bottom_percent": {"Nb 4d": 71, "Cl 3p": 17, "I 5p": 7, "Se 4p": 1, "the rest": 4}, "shares_of_the_highest_filled_state_percent": {"Nb 4d": 75, "I 5p": 15, "Se 4p": 4, "Cl 3p": 2, "the rest": 3}, "shares_of_the_lowest_empty_state_percent": {"Nb 4d": 72, "Cl 3p": 17, "I 5p": 6, "Se 4p": 1, "the rest": 5}}, "structure": {"cell": {"a": 7.409, "c": 6.517}, "sites": [["Nb", "3d", 0.1297, 0.8703, 0], ["Se", "1a", 0, 0, 0.2913], ["I", "1b", "1/3", "2/3", 0.763], ["I", "3d", 0.5032, 0.4968, 0.2393], ["Cl", "3d", 0.8421, 0.1579, 0.7618]], "relaxed_in": "r²SCAN+rVV10", "starting_structure": "a calculated one from the Open Quantum Materials Database"}, "ground_state": {"method": "r²SCAN+rVV10", "program": "our DFT code", "energy_above_hull_meV_per_atom": 0, "magnetic_order": "none"}, "notes_on_the_results": {"notes": ["Part of Nb 4d lies far down, among the s bands, which pull its lower mark down to −7.5 eV, so that isn't given as a value.", "The remaining notes are on the crystal's structure and ground state.", "At its size, the gap in r²SCAN+rVV10 is typically 20 to 40% too narrow, by our tests, and can be under half the real one."]}, "run_times": {"this_property": ["Our DFT code, r²SCAN+rVV10 single point with density of states (11 atoms, 5×5×5 k-mesh, 9×9×9 k-mesh for the density of states): 26 s on 16 vCPUs (AMD EPYC)."]}}